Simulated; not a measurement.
{"formula": "Sc3Rh4As4", "space_group": "Immm", "property": "plasma frequency and Fermi velocity", "method": {"name": "r²SCAN", "program": "The DFT code and BoltzTraP2 26.3.1", "known_error": "In our tests on 28 metals, its plasma frequencies missed the measured ones by 13% in the median and were mostly too high, most of all in the magnets Fe and FeSn, at 1.7 and 2.6 times the measured."}, "notes": ["BoltzTraP2 interpolated the bands from 485 irreducible k-points. The sums over the Fermi surface are at 300 K, without spin–orbit coupling. The plasma frequency is Drude's, unscreened. All electrons are taken to have one mean free path λ, which isn't calculated. Correlations that make electrons heavier are left out."], "structure": {"cell": {"a": 3.93, "b": 6.972, "c": 13.192}, "sites": [["Sc", "2a", 0, 0, 0], ["Sc", "4j", 0.5, 0, 0.3767], ["Rh", "8l", 0, 0.2953, 0.3242], ["As", "4h", 0, 0.2022, 0.5], ["As", "4i", 0, 0, 0.2184]], "relaxed_in": "r²SCAN", "starting_structure": "a calculated one from the Alexandria database"}, "values": {"plasma_frequency_eV": 2.72, "rms_fermi_velocity_1e5_m_per_s": 3.4, "resistivity_times_mean_free_path_1e-16_ohm_m2": 24.4, "lowest_plasma_frequency_eV": 2.02, "highest_plasma_frequency_eV": 3.35, "resistivity_times_mean_free_path_along_best_axis_1e-16_ohm_m2": 16.9, "resistivity_times_mean_free_path_along_worst_axis_1e-16_ohm_m2": 38.7}, "ground_state": {"method": "r²SCAN", "program": "dft", "energy_above_hull_meV_per_atom": 47, "magnetic_order": "none"}, "notes_on_the_results": {"notes": ["The plasma frequency is 3.35 eV along a, 2.64 along c and 2.02 along b, with a root mean square of 2.72. On their own k-mesh, these sums have 0.40 states per eV and atom at the Fermi level.", "The resistivity times λ is 16.9 × 10⁻¹⁶ Ω m² along a, 26.6 along c and 38.7 along b, with a harmonic mean of 24.4."]}, "run_times": {"this_property": ["r²SCAN single point with band energies, 5 runs (11 atoms, 240 k-points): from 6 s (bands at 77 k-points) to 21 s (bands at 320 k-points) on 16 vCPUs (AMD EPYC), summing to 78 s.", "BoltzTraP2, band interpolation and Boltzmann transport, 3 runs (11 atoms, 6 bands): from 5 s (77 irreducible k-points) to 6 s (485 irreducible k-points) on 4 vCPUs (AMD EPYC), summing to 16 s.", "Together these used 22 vCPU-minutes."]}}